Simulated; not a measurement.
{"formula": "Ba5Zn5In", "space_group": "P-6m2", "property": "orbital make-up of the electronic states", "method": {"name": "r²SCAN, with Löwdin's projections of the states", "program": "our DFT code", "known_error": "In our tests on 61 crystals, our DFT code and VASP agreed within 0.05 eV on a centre and 1 point on a share nine times in ten, but another choice of orbitals often changes a share by 10 to 60% of itself, and typically moves a centre by 0.1 eV, or by 0.3 for an early metal's d and 0.7 for a metal's p."}, "notes": ["Our DFT code projects the states on free atoms' orbitals, made orthogonal by Löwdin's method, and our own script averages over energy, so counts and shares are approximate.", "A shell's centre is the mean energy of the middle 80% of its filled states, over all its element's atoms, and its marks are the means around their 10% and 90% points. Its count includes its share of the bonds, so a formally empty shell has one too.", "In our tests against measurement (in arXiv:1505.05245 and arXiv:2007.11150), r²SCAN put the d states of Zn and Cd 1.6 to 3.2 eV too high.", "Energies are from the Fermi level, and states are counted down to −17 eV. A shell may have gaps between its marks, so its centre is a mean and needn't be a level. Weight in a distant band can pull a mark far out, and the centre too.", "Densities of states are of both spins, and are converged to about 5%, except beside narrow peaks and in dips. Those at the Fermi level are averaged over about 0.1 eV, so beside a steep edge they take in its tail.", "The rest of the states lies in shells that aren't named, such as most elements' outer s, or in no orbital, as between the atoms. Most metals' empty p shells aren't projected on, so their neighbours' counts and shares take in part of that weight.", "The empty d shell of Ba is projected on for the shares, and not for the counts.", "The d shell of Ba is wide enough to take in part of the neighbours' states, so its weight at the Fermi level can be too high.", "These states are calculated without spin–orbit coupling, which would split Ba 5p and In 5p."], "values": {"filled_shells": {"Ba 5p": {"electrons_per_atom": 6.0, "centre_eV": -14.27, "lower_mark_eV": -14.7, "upper_mark_eV": -13.8}, "Zn 3d": {"electrons_per_atom": 10.0, "centre_eV": -7.22, "lower_mark_eV": -7.7, "upper_mark_eV": -6.8}, "In 5s": {"electrons_per_atom": 1.7, "centre_eV": -4.73, "lower_mark_eV": -5.0, "upper_mark_eV": -4.0}, "In 5p": {"electrons_per_atom": 3.6, "centre_eV": -0.62, "lower_mark_eV": -2.6, "upper_mark_eV": -0.1}}, "states_at_the_fermi_level_per_eV_per_atom": 0.67, "mean_states_per_eV_per_atom_in_ranges_from_the_fermi_level": {"−1.5 to 0 eV": 0.69, "−0.3 to 0 eV": 0.75, "0 to 0.3 eV": 0.59, "0 to 1.5 eV": 0.75}, "shares_at_the_fermi_level_percent": {"Ba 5d": 49, "In 5p": 17, "the rest": 33}, "states_at_the_fermi_level_per_eV_per_atom_of_its_element": {"Ba 5d": 0.72, "Zn 3d": 0.007, "In 5s": 0.012, "In 5p": 1.28}}, "structure": {"cell": {"a": 6.064, "c": 11.057}, "sites": [["Ba", "1a", 0, 0, 0], ["Ba", "2h", "1/3", "2/3", 0.3327], ["Ba", "2i", "2/3", "1/3", 0.1939], ["Zn", "2g", 0, 0, 0.3555], ["Zn", "3k", 0.8071, 0.1929, 0.5], ["In", "1c", "1/3", "2/3", 0]], "relaxed_in": "r²SCAN", "starting_structure": "a calculated one, made by putting other elements into a structure from the Materials Project or the Crystallography Open Database and relaxing it with the learned potential PET-OMat"}, "ground_state": {"method": "r²SCAN", "program": "our DFT code", "energy_above_hull_meV_per_atom": 4, "magnetic_order": "none"}, "notes_on_the_results": {"notes": ["Within 1.5 eV of the Fermi level the density of states, per eV and atom and averaged over about 0.1 eV, is highest (1.43) at +1.40 eV. Within 1.5 eV of the Fermi level it is lowest (0.26) at −1.45 eV."]}, "run_times": {"this_property": ["Our DFT code, r²SCAN single point with density of states, 2 runs (11 atoms, 196 k-points, 1,014-point k-mesh for the density of states): 33 to 42 s each on 16 vCPUs (AMD EPYC).", "Of these, the runs added for the analysis of the shells (methods run: r²SCAN) used 8.8 vCPU-minutes.", "Of these, the runs added for the analysis of the Fermi level (methods run: r²SCAN) used 11 vCPU-minutes.", "A calculation may also rest on runs that weren't added for it."]}}